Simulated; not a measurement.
{"formula": "CsCrP2O7", "space_group": "P2_1/c", "property": "relaxed structure and formation energy", "method": {"name": "r²SCAN+U (U = 1 eV on Cr)", "program": "dft", "known_error": "On oxides and halides with a U in our tests, it missed measured formation enthalpies by 0.03 eV per atom and volumes by 1% on average. Its competing phases and elements may have used one too. Put on one zero, their energies agreed within 0.13 meV per atom in nine of ten, but about one magnetic run in fifty ended in another state."}, "notes": ["A learned potential took the relaxation's first steps, and DFT finished it. No distortion of lower symmetry was looked for, except any that an order of spins or orbitals brings, so the crystal may be unstable against one.", "The hull is built from a list of measured and predicted phases of these elements, in the same method. Most of those were relaxed by a learned potential and then loosely by DFT, which in a few left the potential's cell as it was.", "The energies of the metals with a U, and of O₂, F₂ and Cl₂, each have a shift that is fitted to measured formation enthalpies.", "A label such as P1 counts that element's sites, in the structure's order.", "The formation energy is relative to bcc Cs, Cr's fitted energy, black P (measured enthalpies usually start from red P or else from white P, which lies higher) and O₂'s fitted energy.", "Our list of phases has no other structure of this formula, so none was compared.", "In our tests on oxides, the gap in r²SCAN with a U missed measured ones by 0.5 eV on average, and was about as often too wide as too narrow.", "r²SCAN+U can choose the wrong magnetic order, or give one to a crystal that really has none."], "values": {"formation_energy_eV_per_atom": -2.547, "energy_above_hull_meV_per_atom": 0, "band_gap_eV": 3.36, "gap_is_direct": true, "least_direct_gap_eV": 3.36, "density_g_per_cm3": 3.88, "volume_Å3_per_atom": 13.95, "magnetic_order": "antiferromagnetic", "kind_of_order_is_decided_in_this_method": true, "net_moment_μB_per_formula_unit": 0.0, "dimensions_of_bonding": 3, "is_polar": false, "nearest_neighbours_Å": {"P–O": 1.5, "Cr–O": 1.96, "Cs–O": 2.94}, "neighbours": {"Cs": "10 O at 2.94 to 3.35 Å [1 more O at 3.77 Å]", "Cr": "6 O at 1.96 to 2.02 Å [CrO₆ octahedron, angles 85 to 95°]", "P1 and P2": "4 O at 1.50 to 1.62 Å", "O1, O2 and O6": "1 P at 1.52 to 1.53 Å, 1 Cr at 1.96 to 2.02 Å (P–O–Cr 136 to 146°) and 2 Cs at 2.94 to 3.30 Å", "O3 and O5": "1 P at 1.50 to 1.51 Å, 1 Cr at 1.96 to 1.99 Å (P–O–Cr 163 to 165°) and 1 Cs at 3.21 to 3.35 Å", "O4": "2 P at 1.61 and 1.62 Å (125° apart) and 1 Cs at 3.25 Å", "O7": "1 P at 1.53 Å, 1 Cr at 1.97 Å (P–O–Cr 130°) and 1 Cs at 2.97 Å"}, "shortest_distances_of_other_pairs_Å": {"Cs–P": 3.56, "Cs–Cr": 3.9}, "lowest_mixture_of_other_formulas": [{"formula": "CrPO4", "space_group": "Imma", "share_of_atoms": 0.545, "formation_energy_eV_per_atom": -2.47, "structure_is_from": "the Materials Project"}, {"formula": "CsPO3", "space_group": "P2_1/c", "share_of_atoms": 0.455, "formation_energy_eV_per_atom": -2.541, "structure_is_from": "the Materials Project"}], "energy_above_that_mixture_meV_per_atom": -45}, "structure": {"cell": {"a": 7.689, "b": 9.898, "c": 8.348, "beta": 104.98}, "sites": [["Cs", "4e", 0.197, 0.2049, 0.04], ["Cr", "4e", 0.2407, 0.6016, 0.2592], ["P", "4e", 0.1292, 0.5947, 0.8335], ["P", "4e", 0.4232, 0.6264, 0.6827], ["O", "4e", 0.0173, 0.0031, 0.7673], ["O", "4e", 0.0935, 0.738, 0.7652], ["O", "4e", 0.1548, 0.5846, 0.0172], ["O", "4e", 0.3151, 0.5459, 0.7964], ["O", "4e", 0.318, 0.6022, 0.5059], ["O", "4e", 0.3889, 0.0668, 0.7698], ["O", "4e", 0.434, 0.7255, 0.2361]], "relaxed_in": "r²SCAN+U (U = 1 eV on Cr)", "before_relaxation": {"source": "a calculated one from the Materials Project", "space_group": "P2_1/c", "cell": {"a": 7.794, "b": 10.059, "c": 8.463, "beta": 105.07}, "sites": [["Cs", "4e", 0.1991, 0.2058, 0.0391], ["Cr", "4e", 0.2415, 0.6018, 0.2584], ["P", "4e", 0.128, 0.5956, 0.8325], ["P", "4e", 0.4221, 0.6257, 0.6824], ["O", "4e", 0.0186, 0.005, 0.7675], ["O", "4e", 0.092, 0.7382, 0.7654], ["O", "4e", 0.1554, 0.5844, 0.0153], ["O", "4e", 0.312, 0.5461, 0.7937], ["O", "4e", 0.3201, 0.6013, 0.5059], ["O", "4e", 0.3908, 0.0666, 0.7677], ["O", "4e", 0.434, 0.7272, 0.2357]]}}, "notes_on_the_results": {"notes": ["Through its 6 O, Cr shares corners with 6 P. Through its 4 O, each P shares corners with 3 Cr and 1 P (P–O–P 125°). That count leaves out Cs.", "The relaxed crystal is itself among the listed phases, one from the Materials Project, and the Materials Project or the COD lists a sample in its space group.", "Occupations of the d shells' natural orbitals, out of 1 for each spin, with U = 1 eV on Cr: Cr, majority 0.98 × 2, 0.97, 0.27, 0.25 and minority 0.22, 0.21, 0.09 × 2, 0.08.", "The band gap is direct, at a point near k = (0, 0, 0.33). The valence bands are as high at the zone-boundary point k = (0.5, 0.5, −0.5), to within 0.01 eV. The conduction bands are as low at the zone-boundary point k = (0, 0, 0.5), to within 0.01 eV. Here k is in the reciprocal axes of the conventional cell."]}, "run_times": {"relaxation_and_ground_state": ["The learned potential PET-OMat, first guess at the structure, which DFT may not use (44 atoms): 11 s on 4 vCPUs (Intel Xeon).", "r²SCAN+U single point, 22 runs (spin-polarised): from 13 s (44 atoms, 16 k-points, light settings) to 2.0 min (44 atoms, 72 k-points) on 16 vCPUs (AMD EPYC), summing to 12 min.", "r²SCAN+U single point (44 atoms, 16 k-points, light settings): 22 s on 4 vCPUs (AMD EPYC).", "r²SCAN+U relaxation (44 atoms, 16 k-points, spin-polarised, 8 steps): 50 s on 16 vCPUs (AMD EPYC).", "r²SCAN+U single point with band energies, 2 runs (44 atoms, 72 k-points, spin-polarised): 2.1 min (bands at 43 k-points) and 2.7 min (bands at 69 k-points) on 16 vCPUs (AMD EPYC).", "Together these used 4.7 vCPU-hours."]}}